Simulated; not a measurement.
{"formula": "Li3Mg5GeSb3", "space_group": "R3m", "property": "orbital make-up of the electronic states", "method": {"name": "r²SCAN, with Löwdin's projections of the states", "program": "our DFT code", "known_error": "In our tests on 61 crystals, our DFT code and VASP agreed within 0.05 eV on a centre and 1 point on a share nine times in ten, but another choice of orbitals often changes a share by 10 to 60% of itself, and typically moves a centre by 0.1 eV, or by 0.3 for an early metal's d and 0.7 for a metal's p."}, "notes": ["Our DFT code projects the states on free atoms' orbitals, made orthogonal by Löwdin's method, and our own script averages over energy, so counts and shares are approximate.", "A shell's centre is the mean energy of the middle 80% of its filled states, over all its element's atoms, and its marks are the means around their 10% and 90% points. Its count includes its share of the bonds, so a formally empty shell has one too.", "Energies are from the valence-band top, and states are counted down to −17 eV. A shell may have gaps between its marks, so its centre is a mean and needn't be a level. Weight in a distant band can pull a mark far out, and the centre too.", "The shares of the highest filled and the lowest empty state are means over any states that are degenerate with them. Those within 0.3 eV can differ, since a flatter band nearby can outweigh that state.", "These states are calculated without spin–orbit coupling, which would split Sb 5p.", "The remaining notes are on the crystal's structure and ground state.", "With spin–orbit coupling a gap in r²SCAN is usually too narrow, so it needn't be nearer the real one than the gap without."], "caution": "Some of these results are doubtful; see the notes after them.", "values": {"filled_shells": {"Ge 4s": {"electrons_per_atom": 1.7, "centre_eV": -8.15, "lower_mark_eV": -8.7, "upper_mark_eV": -5.2}, "Ge 4p": {"electrons_per_atom": 4.6, "centre_eV": -1.8, "lower_mark_eV": -3.8, "upper_mark_eV": -0.5}, "Sb 5s": {"electrons_per_atom": 1.7, "centre_eV": -9.13, "lower_mark_eV": -9.6, "upper_mark_eV": -7.1}, "Sb 5p": {"electrons_per_atom": 5.0, "centre_eV": -2.16, "lower_mark_eV": -3.8, "upper_mark_eV": -0.8}}, "shares_within_0.3_eV_of_the_valence_band_top_percent": {"Ge 4p": 53, "Sb 5p": 42, "the rest": 5}, "shares_within_0.3_eV_of_the_conduction_band_bottom_percent": {"Ge 4s": 2, "Sb 5p": 1, "Ge 4p": 1, "the rest": 96}, "shares_of_the_highest_filled_state_percent": {"Ge 4p": 66, "Sb 5p": 31, "the rest": 3}, "shares_of_the_lowest_empty_state_percent": {"Ge 4s": 2, "the rest": 98}}, "structure": {"cell": {"a": 4.631, "c": 45.685}, "sites": [["Li", "3a", 0, 0, 0], ["Li", "3a", 0, 0, 0.2479], ["Li", "3a", 0, 0, 0.4966], ["Mg", "3a", 0, 0, 0.1192], ["Mg", "3a", 0, 0, 0.373], ["Mg", "3a", 0, 0, 0.6229], ["Mg", "3a", 0, 0, 0.7439], ["Mg", "3a", 0, 0, 0.8721], ["Ge", "3a", 0, 0, 0.0598], ["Sb", "3a", 0, 0, 0.3103], ["Sb", "3a", 0, 0, 0.5595], ["Sb", "3a", 0, 0, 0.8088]], "relaxed_in": "r²SCAN", "starting_structure": "a calculated one, made by putting other elements into a structure from the Materials Project or the Crystallography Open Database and relaxing it with the learned potential PET-OMat"}, "ground_state": {"method": "r²SCAN", "program": "our DFT code", "energy_above_hull_meV_per_atom": 15, "magnetic_order": "none"}, "notes_on_the_results": {"notes": ["The rest of the states lies in shells that aren't named, such as most elements' outer s, or in no orbital, as between the atoms. At the conduction-band bottom it is so large that the named shells are a poor description. Most metals' empty p shells aren't projected on, so their neighbours' counts and shares take in part of that weight.", "The remaining notes are on the crystal's structure and ground state.", "Without spin–orbit coupling, a narrow gap in r²SCAN of a compound of Sb, Te, Hg or Tl can be too wide as well as too narrow."]}, "run_times": {"this_property": ["Our DFT code, r²SCAN single point with density of states (12 atoms, 7×7×7 k-mesh, 14×14×14 k-mesh for the density of states): 94 s on 16 vCPUs (Intel Xeon)."]}}